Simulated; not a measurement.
{"formula": "GaAlAs2", "space_group": "P-4m2", "property": "point defect", "of": {"defect": "As on Ga's site"}, "method": {"name": "DD-RSH-CAM supercell at one k-point, with the atoms relaxed from where r²SCAN left them after a search in PBEsol, and corrected for its size, with r²SCAN's changes of energy in a larger supercell of 96 atoms", "program": "VASP 6.6.1, with our DFT code for the band gap and the permittivities, and pydefect 0.10.1 for the correction", "known_error": "This sort of defect wasn't checked systematically, but donors' levels deeper than 0.1 eV were 0.4 eV from measured ones on average, and anion vacancies' 0.2 eV; those tests had no larger supercell and no relaxation in the hybrid."}, "notes": ["Charges from +2 to −2 were calculated, in a supercell of 48 atoms whose images lie 10.6 Å apart. There, at one mean-value k-point, away from Γ, VASP relaxed 15 defect structures with PBEsol, and then, with r²SCAN, the best at each charge that the defect held. A relaxation stops, often at its first step in the second functional, once it is predicted to gain under 4 meV more in the first or 8 meV in the second, and that gain is counted. One that runs out of steps may have up to 50 meV left. The size correction (after Kumagai and Oba) uses a static permittivity of 11.7 to 11.8 by axis.", "Only the nearest neighbours are listed, so longer bonds may be left out.", "The remaining notes are on the crystal's structure and ground state.", "The gap in r²SCAN is typically 20 to 30% too narrow, by our tests."], "caution": "Some of these results are doubtful; see the notes after them.", "structure": {"cell": {"a": 4.013, "c": 5.668}, "sites": [["Ga", "1a", 0, 0, 0], ["Al", "1c", 0.5, 0.5, 0.5], ["As", "2g", 0, 0.5, 0.2507]], "relaxed_in": "r²SCAN", "starting_structure": "an ordered model of a disordered alloy, made by putting other elements into a structure from the Materials Project or the Crystallography Open Database and relaxing it with the learned potential PET-OMat"}, "values": {"host_band_gap_eV": 2.01, "stable_charges": [2, 1, 0], "transition_levels": [{"charges": "+2/+1", "above_valence_band_eV": 0.61, "below_conduction_band_eV": 1.41}, {"charges": "+1/0", "above_valence_band_eV": 1.0, "below_conduction_band_eV": 1.01}], "capture_of_a_carrier": {"charge_before": 1, "captures": "electron", "zero_phonon_line_eV": 1.01, "relaxation_energy_eV": 0.16, "mean_phonon_energy_meV": 31, "huang_rhys_factor": 5.1, "classical_barrier_to_nonradiative_capture_eV": 1.16, "emission_peak_if_radiative_eV": 0.85, "emission_width_at_300_K_eV": 0.22}}, "ground_state": {"method": "r²SCAN", "program": "our DFT code", "energy_above_hull_meV_per_atom": 4, "magnetic_order": "none"}, "notes_on_the_results": {"notes": ["VASP then relaxed the perfect cell and five of the defect's structures in DD-RSH-CAM, on the same lattice. The perfect cell's atoms moved by up to 0.02 Å, which gained 0.01 eV, and the defect's structures were given the same moves beforehand. The valence-band top is the perfect cell's highest level, moved by r²SCAN's step from its k-point to the true top. The gap of 2.01 eV is DD-RSH-CAM's by our DFT code on r²SCAN's structure, plus the 0.01 eV by which relaxing widened it at the cell's k-point. DD-RSH-CAM's share of exact exchange falls from 100% at short range to 10% at long range, which is the inverse of the crystal's electronic permittivity, and is half way between at 0.4 Å.", "With r²SCAN, VASP also relaxed the states that are stable or nearly so in a larger supercell, of 96 atoms whose images lie 13.9 Å apart, and corrected them likewise. That changed their energies by −0.02 eV at +2, −0.05 eV at +1, −0.11 eV at 0, −0.11 eV at −1 and −0.20 eV at −2. DD-RSH-CAM wasn't run in that cell, and its energies at those charges are given the same changes.", "As the Fermi level rises through the gap, the defect's charge goes from +2 to +1, then 0. (+2/+1) lies 0.61 eV above the valence-band top and 1.41 eV below the conduction-band bottom. (+1/0) lies 1.00 eV above the valence-band top and 1.01 eV below the conduction-band bottom. No negative state was found to be stable in the gap (though the crossing (0/−1) lies only 0.07 eV inside the conduction band).", "Counting from the valence-band top, the study from r²SCAN's energies, in HSE06's gap of 1.8 eV, has (+2/+1) at 0.38 eV; (+1/0) at 0.82 eV. That puts (+2/+1) 1.46 eV and (+1/0) 1.03 eV below HSE06's conduction-band bottom.", "At a charge of +2, it has 4 As at 2.45 Å, where Ga had 4 As at 2.46 Å. At a charge of +1, with one unpaired electron and 79% of the atoms' spin on five As, it has 4 As at 2.52 Å, where Ga had 4 As at 2.46 Å. At a charge of 0, it has 4 As at 2.55 to 2.59 Å, where Ga had 4 As at 2.46 Å.", "At a charge of −2 it can rearrange, but the best such structure that was found misses being stable by 0.09 eV where it comes nearest: it has 3 As at 2.54 to 2.57 Å, where Ga had 4 As at 2.46 Å, and lies 0.9 Å off the site.", "The defect's own relaxation in DD-RSH-CAM gained 0.02 eV at +2, 0.01 eV at +1, 0.01 eV at 0, 0.02 eV at −1 and 0.02 eV at −2.", "At a charge of +1 the defect can capture an electron from the conduction-band bottom, which frees 1.01 eV. The atoms then move, by 1.5 amu^½ Å in mass-weighted distance, and give 0.16 eV to phonons, so the emission peaks at 0.85 eV. Of that relaxation, 0.03 eV is the correction for the cell's size, mostly for the ions' polarisation beyond it. The motion and its forces are only those within the cell. By the forces that set off that motion, the phonons' mean energy is 31 meV, and so the Huang–Rhys factor is 5.1. That makes the band 0.16 eV wide at half its height in the cold, and 0.22 eV at 300 K. The two states' parabolas cross 1.2 eV up, which is the classical barrier to capture without light. Any error in DD-RSH-CAM's gap passes into these energies. Stiff modes rule the phonons' mean energy, so the Huang–Rhys factor is a lower bound. This hybrid's light wasn't checked against measurement.", "Another form of this crystal is 1 meV per atom lower, so this one may be unstable to a distortion that this supercell can't hold."]}, "run_times": {"this_property": ["Our DFT code, r²SCAN DFPT permittivity and Born charges with their ground state (4 atoms, 150 k-points, 968-point k-mesh for the density and further k-points of its own for the field's response): 30 s on 4 vCPUs (AMD EPYC).", "Our DFT code, RPA@r²SCAN dielectric matrix at one q-point with its ground state (4 atoms, 4 k-points, 819 empty bands, 150 eV screening cutoff): 9 s on 4 vCPUs (AMD EPYC).", "Our DFT code, DD-RSH-CAM single point (4 atoms, 245 k-points): 17 s on 16 vCPUs (AMD EPYC).", "Our DFT code, DD-RSH-CAM's screened stand-in single point with band energies (4 atoms, 245 k-points, bands at 2 k-points): 36 s on 16 vCPUs (AMD EPYC).", "Our DFT code, r²SCAN single point (4 atoms, 96 k-points): 5 s on 4 vCPUs (AMD EPYC).", "Our DFT code, HSE06 single point with band energies (4 atoms, 245 k-points, bands at 2 k-points): 21 s on 16 vCPUs (AMD EPYC).", "Our DFT code, r²SCAN single point with band energies (4 atoms, 245 k-points, bands at 4 k-points): 5 s on 4 vCPUs (AMD EPYC).", "Our DFT code, r²SCAN DFPT Γ-point phonons, permittivity and Born charges with their ground state (4 atoms, 150 k-points, 968-point k-mesh for the density and further k-points of its own for the field's response): 52 s on 4 vCPUs (AMD EPYC).", "pydefect, finite-size charge corrections, 23 runs: 1 to 3 s each on 4 vCPUs (AMD EPYC), summing to 48 s.", "Its runs, timed or not, include those on the perfect crystal, and the semilocal search for the defect's structures."]}}